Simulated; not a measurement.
{"step": "Ti(N(CH3)2)3(Cp)* → Ti(cyclo[CCHCHCHCH])(N(CH3)2)3* + H*", "covered_by": "(Cp)*, 5 in the cell, or 2.8 a nm²", "abbreviations": {"Cp": "cyclopentadienyl, C5H5"}, "face": "C54-TiSi₂(111)", "about": "Part of a network of reactions for the thermal atomic layer deposition of TiSi2 on itself. The slab was cut from the crystal at rev-vdW-DF2's lattice (a = 4.805, b = 8.267, c = 8.541 Å), and is 6.9 Å thick, with its lowest 42% of atoms held and Si outermost. In rev-vdW-DF2 it had the lowest surface energy of 26 endings of 9 low-index faces that aren't polar, each in its smallest cell, at chemical potentials midway between those of the film's equilibria with its two neighbouring solids. In rev-vdW-DF2's tests of this slab with Cl, CO and an adatom, a finer k-mesh than the energies' moved an energy of adsorption by up to 0.01 eV (1.1%), a wider cell (where the site was the same) by 0.006 eV (0.5%), and more held layers by 0.04 eV (3.5%), where the percentages are of those energies' mean size. The film is taken to be this form of the crystal, though it may grow in another, or be amorphous.", "method": "Plane-wave PAW DFT in our DFT code. rev-vdW-DF2 made the structures and vibrations, from starts that learned potentials proposed, and r²SCAN+rVV10, optB88-vdW and RPBE are single points on those structures. optB88-vdW is close kin to rev-vdW-DF2, so their agreement shows little. RPBE has no dispersion, so it binds large fragments too weakly, to the slab and to each other. A star marks what is adsorbed. Energies are electronic, with no zero-point energy unless they say so. PET-MAD ran with D3 dispersion. The slab is Ti32Si64, with its lowest 40 atoms held, in a cell of 1.82 nm² by 27.5 Å, with a dipole correction. Its k-mesh is 2×2 shifted for structures and 2×2 shifted for energies, which are extrapolated from a Gaussian smearing of 0.2 eV. Each energy had a search for lower electronic states. rev-vdW-DF2's also tested for a magnet, and the other methods have spin only where it found one. In a bond or a structure the slab's atoms are marked (s) and the layer's (l), and z is from the slab's highest atom under the layer alone. Atoms count as bonded within 1.22 times the sum of their covalent radii plus 0.1 Å, and hollows of different stacking aren't told apart. Wavenumbers are with the slab held still, so by the reduced mass the stretch of a bond to one of its atoms is too low, by up to about half where that atom is much the lighter. The layer is held still too, so the stretch of a heavy atom's bond to one of its light atoms can be several times too low. The layer's copies are spectators, and whatever the equation names is added to them. Every structure has that same count, which stay whole on the slab but are arranged anew, and its energy is taken against the layer alone, as its own search arranged it, which needn't be the lowest way. What is added can squeeze the spectators into the rest of a small cell, which can cost more than on a wide face at this coverage. Only a metal atom that is added, bare or in a complex, may bond to spectators, and not if one of its ligands is their like. Any other bond to one counts as another species, and so as another step. Whether such a layer would form, or last at a process's temperature, isn't tested here. Each reactant and product is at its lowest found, in a cell of its own with the whole layer. But Ti(N(CH3)2)3(Cp)* was sought by landing the free molecule, so a lower form may lie behind a barrier. A path may pass through such a form, and the values still count from the given one.", "the_layer_alone_in_rev-vdW-DF2": {"copies_by_their_bonds": {"C to 1 Si": 5}}, "search": "The learned potential PET-MAD began 18 scans and 40 guesses with the bonds half made, tried tops in 112 further arrangements of the spectators, and refined the lowest. A further search put DFT's top on the clean face among the spectators. DFT tried only the lowest few paths, and a lower one may exist. Moves between sites, of the spectators too, are taken to be faster than the step.", "known_errors": ["Against 15 barriers of small molecules on Ru, Rh, Ir and NiAl, derived from measurements (three are those of functionals that match molecular beams, one of them RPBE), the mean absolute error was 0.41 eV (46% of the mean size) in rev-vdW-DF2, 0.50 (55%) in r²SCAN+rVV10, 0.35 (39%) in optB88-vdW and 0.16 (18%) in RPBE. On average rev-vdW-DF2 put the 7 from the gas 0.56 eV (77%) too low, the 5 splittings on the surface 0.29 eV (31%) too low and the 3 recombinations 0.28 eV (22%) too high. In rev-vdW-DF2, 29 differences between them of over 0.2 eV (0.87 on average) were 58% off, and 86% had the right sign. So rev-vdW-DF2 missed our pass mark (0.2 eV and 25%, with differences under 50% off and 85% right in sign). RPBE met it. Trends between faces are barely tested. No measured case had a halogen, a precursor or a large ligand, or was on Mo or a silicide.", "In all 26 whole reactions that were checked against tabulated enthalpies (of metal halides, carbonyls and RuO₄), all four methods put the way from the gaseous precursor to the film too far uphill, by a mean 1.6 to 1.9 eV a molecule (47% to 57% of the mean size). Their spread doesn't show this error, and how it's shared among the steps is unknown.", "That check is of clean faces. Among spectators only two values were checked, water's binding among O on Ru and CO's barrier to burning among O on Rh (with 0.44 of a layer, against the measured 0.5), and the mean absolute error was 0.18 eV (20% of the mean size) in rev-vdW-DF2, 0.33 (37%) in r²SCAN+rVV10, 0.18 (21%) in optB88-vdW and 0.27 (30%) in RPBE. These are too few for a pass.", "A lower arrangement may exist. A fragment that is no step's reactant has seldom had such a start.", "Of 161 random states and tops on covered faces, a search twice as long from another seed found one lower by over 0.1 eV for 29 (18%), by 1.12 eV at most, and only a higher one for 25. It found one for 1 of the 2 that had none.", "In 14 random cases with no spin in the narrower cells, VASP's r²SCAN+rVV10 gave the saddles' heights over their two ends within 0.008 eV of this program's on average (1.0% of their mean size), and 0.04 eV at worst."], "outcome": "The top is a saddle that was converged on DFT's forces, with a negative curvature along its mode. DFT relaxations from its two sides gave the structures before and after it. Those could stop at 0.05 eV/Å, so either may be a shelf and no true minimum.", "top_above_the_reactants_eV": {"covered": {"rev-vdW-DF2": 1.12, "r²SCAN+rVV10": 1.19, "optB88-vdW": 1.17, "RPBE": 2.85, "range": "1.73 eV, 109% of their mean size (0.07 eV without RPBE)"}, "clean": {"rev-vdW-DF2": 1.04, "r²SCAN+rVV10": 1.11, "optB88-vdW": 1.17, "RPBE": 1.35}}, "top_above_the_free_molecule_eV": {"covered": {"rev-vdW-DF2": 0.43, "r²SCAN+rVV10": 0.42, "optB88-vdW": 0.22, "RPBE": 3.35, "range": "3.13 eV, 283% of their mean size (0.21 eV without RPBE)", "signs": "agree"}, "clean": {"rev-vdW-DF2": -0.19, "r²SCAN+rVV10": -0.25, "optB88-vdW": -0.21, "RPBE": 1.83}}, "rise_of_the_top_from_the_clean_face_eV": {"rev-vdW-DF2": 0.62, "r²SCAN+rVV10": 0.67, "optB88-vdW": 0.42, "RPBE": 1.52, "range": "1.10 eV, 136% of their mean size (0.25 eV without RPBE)", "signs": "agree"}, "rates": {"about": "By transition-state theory, at kT/h over the highest in free energy of the top and the two sides, with no tunnelling, diffusion or count of equivalent paths. Where two fragments meet, a constant is per site, and is to be multiplied by both coverages. The adsorbate's atoms vibrate harmonically on a rigid slab, with imaginary modes and those under 50 cm⁻¹ raised to that, which understates the entropy of what is loosely bound. They leave out the layer's own vibrations and the entropy of its arrangements. The products apart have no energy here, so no rise to them is counted.", "°C": [200, 300, 400], "forward": {"rev-vdW-DF2_zero_point_change_to_the_top_eV": -0.08, "rev-vdW-DF2_prefactor_over_the_top_at_300_°C_per_s": "8.3e+09", "log10_rate_constant_per_s": {"rev-vdW-DF2": [-1.1, 0.8, 2.2], "r²SCAN+rVV10": [-1.8, 0.2, 1.6], "optB88-vdW": [-1.7, 0.3, 1.7], "RPBE": [-19.5, -14.4, -10.8], "range": [18.4, 15.2, 13.0], "range_without_RPBE": [0.7, 0.6, 0.6]}}, "from_the_gas": {"about": "Of an ideal gas that is trapped at every collision, and then either leaves or takes this step, on 15 sites a nm². It assumes a free way to where the path begins, which may be a ready hole in the layer, so the real chance may be orders of magnitude lower.", "collisions_per_site_and_s_at_10_Pa": [5200.0, 4700.0, 4300.0], "log10_chance_per_collision_if_the_way_in_is_free": {"rev-vdW-DF2": [-12.5, -11.7, -11.1], "r²SCAN+rVV10": [-12.5, -11.6, -11.0], "optB88-vdW": [-10.3, -9.9, -9.5], "RPBE": [-43.7, -37.4, -33.0], "range": [33.4, 27.5, 23.5], "range_without_RPBE": [2.2, 1.8, 1.6]}}}, "in_rev-vdW-DF2": {"apart": {"Ti(N(CH3)2)3(Cp)*": "it lies clear of the slab"}, "along_the_path": {"before": {"eV_against_the_top_on_the_structures_mesh": -0.7, "parting_C35–H36_Å": 1.09, "bonded": "N to 1 Si"}, "top": {"eV_against_the_top_on_the_structures_mesh": 0.0, "parting_C35–H36_Å": 1.59, "bonded": "N to 1 Si; C to 1 Si and 1 Ti; H to 1 Si and 1 Ti"}, "after": {"eV_against_the_top_on_the_structures_mesh": -0.45, "parting_C35–H36_Å": 2.81, "bonded": "N to 1 Si; C to 1 Si and 1 Ti; H to 1 Si and 1 Ti"}}, "at_the_top": {"bonds_to_the_slab_Å": {"N24–Si(s)": [2.02], "C35–Si(s)": [2.22], "C35–Ti(s)": [2.37], "H36–Ti(s)": [1.76], "H36–Si(s)": [1.8]}, "own_bonds_Å": {"Ti1–N6": 1.9, "C2–N6": 1.46, "N6–C7": 1.47, "Ti1–N15": 1.94, "C11–N15": 1.46, "N15–C16": 1.46, "Ti1–N24": 2.22, "C20–N24": 1.49, "N24–C25": 1.48, "Ti1–C29": 2.34, "Ti1–C31": 2.37, "C29–C31": 1.42, "Ti1–C33": 2.43, "C31–C33": 1.41, "Ti1–C35": 2.59, "C33–C35": 1.45, "Ti1–C37": 2.41, "C29–C37": 1.42, "C35–C37": 1.44}, "bader_charge_e": -0.76, "bader_charges_e": {"Ti1": 1.85, "C2": 0.34, "N6": -1.07, "C7": 0.3, "C11": 0.33, "N15": -1.09, "C16": 0.34, "C20": 0.24, "N24": -1.27, "C25": 0.28, "C29": -0.14, "C31": -0.13, "C33": -0.17, "C35": -0.47, "C37": -0.17}, "work_function_eV": {"the_layer_alone": 4.34, "with_it": 3.5}, "wavenumbers_cm-1": "838i 52 55 58 71 76 101 124 130 137 166 169 181 189 198 208 216 220 224 246 250 259 267 268 298 307 309 324 349 356 376 389 408 430 463 551 561 573 587 730 790 799 805 831 839 872 887 917 941 997 1003 1018 1028 1034 1048 1054 1056 1062 1089 1095 1102 1105 1122 1125 1134 1161 1195 1219 1230 1264 1333 1376 1380 1385 1388 1399 1401 1404 1407 1412 1417 1423 1429 1430 1436 1436 1444 1449 1451 1454 1461 1725 2861 2864 2866 2878 2882 2887 2898 2903 2935 2940 2956 2977 3008 3009 3030 3030 3055 3067 3099 3124 3141 3154", "to_the_nearest_spectators_Å": ["H34–H(l) 1.91", "H38–H(l) 2.19", "H23–H(l) 2.54"], "structure_Å": "Ti1 0.00 0.00 3.36; C2 -1.44 2.48 4.65; H3 -1.11 3.52 4.78; H4 -1.88 2.13 5.60; H5 -2.22 2.48 3.88; N6 -0.31 1.64 4.28; C7 0.91 2.12 4.94; H8 1.24 3.07 4.50; H9 0.72 2.29 6.02; H10 1.73 1.39 4.86; C11 0.70 -2.57 4.68; H12 -0.11 -3.13 5.21; H13 0.66 -2.88 3.63; H14 1.66 -2.92 5.10; N15 0.54 -1.14 4.84; C16 0.42 -0.83 6.26; H17 0.25 0.24 6.43; H18 -0.43 -1.38 6.71; H19 1.33 -1.13 6.81; C20 2.33 -1.19 2.09; H21 1.58 -1.89 1.70; H22 3.23 -1.28 1.46; H23 2.61 -1.46 3.12; N24 1.78 0.19 2.06; C25 2.85 1.09 2.55; H26 3.71 1.05 1.86; H27 2.49 2.12 2.61; H28 3.21 0.76 3.54; C29 -2.33 -0.03 3.19; H30 -2.92 0.49 3.95; C31 -1.92 -1.38 3.27; H32 -2.11 -2.06 4.09; C33 -1.21 -1.67 2.08; H34 -0.78 -2.63 1.82; C35 -1.26 -0.54 1.17; H36 0.19 -0.39 0.54; C37 -1.88 0.51 1.95; H38 -2.06 1.52 1.58; Si(s) 1.63 0.58 0.08; Ti(s) -0.52 -0.41 -1.08; Si(s) -2.85 -1.04 -0.30; H(l) -0.48 -4.51 1.62; H(l) -4.14 2.19 1.69; H(l) 4.69 -2.29 4.34"}}, "notes": ["Ti(N(CH3)2)3(Cp)* is bound differently on the clean face (N to 1 Si), so the two faces' values are of unlike states.", "In RPBE the reactant lies above the free molecule at this structure, so barriers and rates from that state mean little there."], "run_times": ["a search for a fragment's layers with the learned potential PET-MAD (216 atoms): 9,488 s on 16 vCPUs (AMD EPYC).", "anneals by molecular dynamics, and relaxations with a learned potential, and not DFT (146 atoms): 116 s on one shared H100.", "relaxations with a learned potential, and not DFT (146 atoms): 2 s on one shared H100.", "rev-vdW-DF2 relaxation of a slab in our DFT code, 4 runs (146 atoms): 328 to 700 s each on 16 vCPUs (AMD EPYC).", "rev-vdW-DF2 single point on a slab in our DFT code, with a search for lower electronic states, 4 runs (146 to 184 atoms): 39 to 496 s each on 16 vCPUs (AMD EPYC, Intel Xeon).", "a search for a fragment's poses with the learned potential PET-MAD (134 atoms): 1,696 s on 16 vCPUs (AMD EPYC).", "a search for a step's saddles with the learned potential PET-MAD, 3 runs (134 to 184 atoms): 1,292 to 4,596 s each on 16 vCPUs (AMD EPYC, Intel Xeon).", "a search for a fragment's poses among spectators with the learned potential PET-MAD (184 atoms): 1,998 s on 16 vCPUs (Intel Xeon).", "rev-vdW-DF2 search for a saddle and its ends in our DFT code, with the learned potential PET-MAD choosing the steps, 3 runs (184 atoms): 1,757 to 4,713 s each on 16 vCPUs (Intel Xeon).", "r²SCAN+rVV10 single point on a slab in our DFT code, with a search for lower electronic states, 2 runs (146 to 184 atoms): 126 to 128 s each on 16 vCPUs (AMD EPYC).", "optB88-vdW single point on a slab in our DFT code, with a search for lower electronic states, 2 runs (146 to 184 atoms): 47 to 141 s each on 16 vCPUs (AMD EPYC, Intel Xeon).", "RPBE single point on a slab in our DFT code, with a search for lower electronic states, 2 runs (146 to 184 atoms): 31 to 39 s each on 16 vCPUs (AMD EPYC).", "rev-vdW-DF2 force constants of an adsorbate by finite differences in our DFT code, 7 runs (184 atoms): 762 to 1,643 s each on 16 vCPUs (AMD EPYC, Intel Xeon)."]}